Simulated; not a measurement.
{"material": "amorphous Al₇₉Sr₂₁ oxide", "nominal_atomic_percent": {"Al": 32.99, "O": 58.25, "Sr": 8.77}, "how_its_cells_were_made": "The learned potential PET-MAD-S 1.6 cooled 6 melts of about 102 atoms (starting temperature 3500 to 3700 K) at 77 to 82 K/ps, with its pressure corrected to DFT's, to 45% of their starting temperature, and then to 300 K in a few ps. VASP, in r²SCAN+rVV10 without spin, then relaxed each glass's atoms and volume at 0 K. Springs kept the hot anions from pairing. So fast a quench leaves more disorder than a real glass has, and the composition may really crystallise or unmix.", "cell": "Number 4 of 6. One cell's values scatter about the glass's.", "atoms_in_the_cell": {"Al": 34, "O": 60, "Sr": 9}, "structure": {"method": "A learned potential's quench, last relaxed in r²SCAN+rVV10 by our DFT code.", "cubic_cell_side_angstrom": 11.077, "positions_angstrom": {"Al": [[10.45, 2.5, 7.82], [8.65, 8.33, 1.1], [9.72, 1.85, 4.0], [8.88, 4.29, 9.9], [5.58, 5.63, 4.12], [4.28, 7.96, 8.51], [8.01, 9.17, 9.24], [0.95, 10.5, 1.98], [7.99, 6.97, 5.42], [5.31, 8.4, 5.45], [0.34, 4.11, 5.06], [7.68, 5.77, 2.48], [10.06, 8.48, 6.88], [1.38, 1.64, 5.59], [4.83, 10.11, 3.06], [7.9, 2.14, 1.3], [0.4, 8.8, 11.08], [1.54, 3.76, 9.15], [9.01, 10.82, 1.09], [3.45, 8.45, 0.66], [5.77, 10.58, 7.75], [10.73, 5.45, 7.51], [5.25, 3.8, 1.76], [3.08, 3.76, 3.94], [3.67, 3.2, 10.54], [6.91, 6.29, 8.44], [1.18, 7.67, 8.8], [10.36, 5.99, 0.95], [3.81, 1.82, 7.59], [3.09, 1.59, 1.89], [7.78, 9.71, 3.93], [2.02, 5.89, 0.45], [10.73, 10.19, 4.77], [8.35, 0.55, 6.25]], "O": [[9.67, 4.09, 8.18], [0.54, 9.56, 3.41], [9.19, 1.4, 7.53], [3.43, 6.72, 0.97], [4.71, 9.18, 1.6], [4.17, 0.59, 2.71], [0.71, 9.29, 9.39], [10.78, 7.18, 7.89], [9.52, 7.77, 5.31], [1.91, 9.34, 0.93], [7.0, 8.4, 4.91], [3.15, 2.98, 8.83], [0.46, 2.39, 9.22], [1.3, 5.06, 8.06], [6.43, 10.65, 3.49], [8.98, 10.47, 4.98], [4.7, 4.19, 4.46], [10.54, 5.39, 5.78], [8.32, 1.97, 5.07], [1.43, 1.1, 1.89], [10.68, 3.28, 3.74], [8.73, 3.12, 0.12], [2.57, 2.22, 4.51], [7.54, 6.11, 6.84], [6.64, 0.29, 6.47], [0.42, 2.9, 6.4], [1.27, 7.11, 10.47], [9.29, 1.38, 2.3], [6.57, 2.77, 2.23], [8.68, 9.53, 2.4], [7.39, 7.56, 9.48], [7.58, 0.62, 0.58], [4.35, 0.36, 8.39], [8.64, 9.46, 10.88], [7.33, 4.8, 9.27], [0.02, 0.83, 4.77], [10.32, 7.75, 0.98], [5.11, 6.41, 8.47], [9.32, 5.35, 2.2], [7.49, 7.15, 1.46], [2.31, 0.99, 6.93], [10.21, 5.22, 10.51], [7.38, 5.8, 4.23], [4.96, 2.82, 6.79], [4.12, 8.66, 10.1], [8.87, 9.35, 7.73], [2.66, 7.72, 7.83], [2.19, 4.26, 10.74], [5.86, 5.37, 2.34], [3.54, 3.33, 2.24], [5.05, 4.01, 0.05], [0.83, 5.57, 1.68], [0.31, 9.43, 6.19], [6.67, 10.25, 9.14], [10.76, 10.45, 0.74], [1.89, 4.87, 4.59], [3.47, 1.6, 0.13], [4.84, 6.74, 5.22], [4.21, 9.41, 4.55], [5.04, 8.97, 7.16]], "Sr": [[5.44, 10.94, 11.0], [5.68, 6.47, 11.08], [11.01, 3.1, 1.32], [3.63, 5.16, 6.81], [2.64, 9.72, 6.35], [0.27, 6.93, 3.82], [7.36, 3.47, 7.04], [5.73, 1.71, 4.46], [1.79, 0.34, 9.67]]}}, "density": {"method": "The volume that VASP's r²SCAN+rVV10 gave after the learned potential's quench.", "known_error": "It was 4% from the measured density (root mean square) in 45 oxide glasses and dense films.", "g_per_cm3": 3.26}, "thermal_conductivity": {"method": "Calculated by the harmonic theory of Allen and Feldman, in r²SCAN+rVV10 without spin, by our plane-wave PAW DFT code. That relaxed the cell's atoms again at its volume, to 0.003 eV/Å, and found its force constants by perturbation theory, at 500 eV and Γ. They were interpolated to 4×4×4 wavevectors, with the long-ranged forces of the Born charges. A mode's diffusivity sums its couplings to the others by the heat flux, and we gave that sum's delta function a Gaussian's standard deviation of 1.3 meV, which is four spacings of the lower half of the modes. The modes have Bose–Einstein statistics, and the structure is frozen at every temperature. Anharmonicity, the long free paths of sound waves, any electrons' heat and a film's interfaces are left out.", "known_error": "It usually reads low, and it failed its check on films. For about 55 bulk oxide glasses at room temperature, it gave a median 0.8 of the measured value, and 0.65 to 1.1 for eight in ten. About a quarter of those were measured as diffusivities, which we multiplied by our own heat capacities. For 19 oxide and nitride films the median was 0.8 too, but that range was 0.5 to 1.6, and it predicted the changes between one laboratory's films no better than assuming none. In–Zn and In–Ga–Zn oxides read 0.45 to 0.75, and no oxide of Hf or Zr could be checked. Other temperatures are nearly unchecked, and the cold values can be much lower still, as Si₃N₄'s was at 100 K.", "at_300_k_w_per_m_k": 1.0, "along_x_y_and_z_at_300_k_w_per_m_k": [1.02, 0.982, 1.0], "by_temperature_w_per_m_k": {"100 K": 0.463, "150 K": 0.669, "200 K": 0.817, "250 K": 0.924, "300 K": 1.0, "400 K": 1.1, "500 K": 1.16, "600 K": 1.2}}, "dielectric_response": {"method": "Perturbation theory in r²SCAN+rVV10 by our DFT code, on a shifted 2×2×2 mesh, with the ions' part from the harmonic modes at Γ. One soft mode can dominate that part in a cell.", "known_error": "These weren't themselves checked against measurements. In 356 oxide cells both constants were a median 2% above those of a method in VASP, whose static constant erred by about 25% against measured oxides. That one was 1.6 to 1.8 times too high for five of nine films with much La or Zr, and only 0.4 to 0.6 of the four highest measured constants, those of Nb₂O₅, SrTa₂O₆, LaLuO₃ and a bismuth borate.", "electronic_dielectric_constant": 2.73, "static_dielectric_constant": 9.56, "mean_born_charges_e": {"Al": 2.56, "O": -1.82, "Sr": 2.43}}, "run_times": ["r²SCAN+rVV10 relaxation, perturbation theory with a field and Allen–Feldman sums in our DFT code (103 atoms): 454 s on 16 vCPUs (AMD EPYC)."]}